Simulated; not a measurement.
{"formula": "Mn3Pd4Ge", "space_group": "I4/mmm", "property": "relaxed structure and formation energy", "method": {"name": "r²SCAN", "program": "dft", "known_error": "On magnetic metals in our tests, it missed measured formation enthalpies by 0.08 eV per atom and volumes by 2% on average. Its competing phases and elements may have used any of our builds. Put on one zero, their energies agreed within 0.13 meV per atom in nine of ten, but about one magnetic run in fifty ended in another state."}, "notes": ["A learned potential took the relaxation's first steps, and DFT finished it. No distortion of lower symmetry was looked for, except any that an order of spins or orbitals brings, so the crystal may be unstable against one.", "The hull is built from a list of measured and predicted phases of these elements, in the same method. Most of those were relaxed by a learned potential and then loosely by DFT, which in a few left the potential's cell as it was.", "In our tests the cohesive energies of 22 transition metals missed by 0.4 eV per atom on average, and a compound carries its elements' errors in proportion.", "The states at the Fermi level are averaged over about 0.1 eV.", "A label such as Mn1 counts that element's sites, in the structure's order.", "Our list of phases has no other structure of this formula, so none was compared.", "r²SCAN can give a metal moments that are too large, or that the real one lacks, and can choose the wrong order.", "r²SCAN's large moments on Mn made several metals' volumes over 5% too large in our tests."], "caution": "Some of these results are doubtful; see the notes after them.", "values": {"formation_energy_eV_per_atom": -0.479, "energy_above_hull_meV_per_atom": 37, "cohesive_energy_eV_per_atom": 4.22, "band_gap_eV": 0.0, "states_at_fermi_level_per_eV_per_atom": 0.31, "unenhanced_sommerfeld_coefficient_mJ_per_K2_per_mol_of_atoms": 0.73, "density_g_per_cm3": 9.31, "volume_Å3_per_atom": 14.79, "magnetic_order": "ferrimagnetic", "kind_of_order_is_decided_in_this_method": false, "net_moment_μB_per_formula_unit": 4.58, "dimensions_of_bonding": 3, "is_polar": false, "nearest_neighbours_Å": {"Mn–Pd": 2.69, "Pd–Ge": 2.69}, "neighbours": {"Mn1": "8 Pd at 2.69 Å and 4 Ge at 2.86 Å [cuboctahedron]", "Mn2": "8 Pd at 2.73 Å and 4 Mn at 2.86 Å [cuboctahedron]", "Pd": "6 Mn (2 at 2.69 and 4 at 2.73 Å), 2 Ge at 2.69 Å and 4 Pd at 2.86 Å [cuboctahedron]", "Ge": "8 Pd at 2.69 Å and 4 Mn at 2.86 Å [cuboctahedron]"}, "lowest_mixture_of_other_formulas": [{"formula": "MnPd", "space_group": "P4/mmm", "share_of_atoms": 0.625, "formation_energy_eV_per_atom": -0.544, "structure_is_from": "the Materials Project"}, {"formula": "MnPd3Ge2", "space_group": "Pnma", "share_of_atoms": 0.375, "formation_energy_eV_per_atom": -0.468, "structure_is_from": "the Materials Project"}], "energy_above_that_mixture_meV_per_atom": 37}, "structure": {"cell": {"a": 4.041, "c": 14.493}, "sites": [["Mn", "2a", 0, 0, 0], ["Mn", "4e", 0, 0, 0.25], ["Pd", "8g", 0, 0.5, 0.123], ["Ge", "2b", 0, 0, 0.5]], "relaxed_in": "r²SCAN", "before_relaxation": {"source": "a calculated one from the Alexandria database", "space_group": "I4/mmm", "cell": {"a": 4.11, "c": 14.241}, "sites": [["Mn", "2a", 0, 0, 0], ["Mn", "4e", 0, 0, 0.2508], ["Pd", "8g", 0, 0.5, 0.1224], ["Ge", "2b", 0, 0, 0.5]]}}, "notes_on_the_results": {"notes": ["The formation energy is relative to antiferromagnetic δ-Mn (lower in r²SCAN than its usual form), fcc Pd (ferromagnetic in r²SCAN, unlike the real metal; the moments lower that metal by about 10 meV per Pd atom) and diamond Ge.", "The magnetic order is undecided, since most of the net moment is that of Mn spins, alone or in chains or layers, on which the other spins' couplings largely cancel, and no order was obtained that differs only in that these alternate.", "In its magnetic order, a distortion shifts atoms by up to 0.03 Å, which is averaged out in the structure that is given."]}, "run_times": {"relaxation_and_ground_state": ["The learned potential PET-OMat, first guess at the structure, which DFT may not use (8 atoms): 12 s on 4 vCPUs (Intel Xeon).", "r²SCAN single point, 11 runs (spin-polarised): from 11 s (8 atoms, 72 k-points) to 59 s (8 atoms, 784 k-points) on 4 vCPUs (Intel Xeon), summing to 5.2 min.", "r²SCAN single point, 5 runs (16 atoms, spin-polarised): from 7 s (200 k-points, light settings) to 36 s (288 k-points, light settings) on 16 vCPUs, summing to 2.0 min.", "r²SCAN relaxation, 5 runs (spin-polarised): from 8 s (8 atoms, 400 k-points, 6 steps) to 94 s (16 atoms, 160 k-points, 13 steps) on 16 vCPUs, summing to 2.5 min.", "r²SCAN single point with band energies (8 atoms, 784 k-points, bands at 172 k-points, spin-polarised): 33 s on 16 vCPUs (Intel Xeon).", "Together these used 1.7 vCPU-hours."]}}